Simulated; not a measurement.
{"formula": "Au8Al2Ge", "space_group": "C2/m", "property": "Bader charges", "method": {"name": "r²SCAN, with Bader's analysis of the density", "program": "our DFT code", "known_error": "In our tests on over 100 crystals, our DFT code's and VASP's mean charges of an element differed by 0.01 e in the median, and by about 0.3 e at most, in perchlorates, where our DFT code's match a calculation with all the electrons."}, "notes": ["Sites are numbered by element in the order of the structure's list, and are given only where an element's atoms differ by 0.05 e or more.", "A Bader charge is not an oxidation state: in a salt it's usually smaller, and in an alloy it also counts how the atoms share the space.", "Our own script averages the atoms' charges, and gives any maximum of the density on a bond between two like atoms of a non-metal or metalloid to those atoms.", "Electrons between the atoms, as in an electride, count as an atom's unless the density has a maximum there.", "The values leave out spin–orbit coupling."], "values": {"mean_charges_e": {"Au": -0.56, "Al": 1.99, "Ge": 0.5}, "charges_of_unlike_sites_e": {"Au1": -0.46, "Au2": -0.58, "Au3": -0.83, "Au4": -0.37}, "mean_basin_volumes_Å3": {"Au": 20.3, "Al": 6.2, "Ge": 15.4}}, "structure": {"cell": {"a": 14.933, "b": 3.996, "c": 6.577, "beta": 104.16}, "sites": [["Au", "4i", 0.0989, 0, 0.4792], ["Au", "4i", 0.1733, 0, 0.9439], ["Au", "4i", 0.3275, 0, 0.7347], ["Au", "4i", 0.4658, 0, 0.2552], ["Al", "4i", 0.2937, 0, 0.3224], ["Ge", "2a", 0, 0, 0]], "relaxed_in": "r²SCAN", "starting_structure": "a calculated one from the Alexandria database"}, "ground_state": {"method": "r²SCAN", "program": "our DFT code", "energy_above_hull_meV_per_atom": 70, "magnetic_order": "none"}, "run_times": {"this_property": ["Our DFT code, r²SCAN single point with Bader charges (11 atoms, 540 k-points): 21 s on 16 vCPUs (AMD EPYC)."]}}